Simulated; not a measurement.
{"formula": "VCoIr2", "space_group": "P4/mmm", "property": "plasma frequency and Fermi velocity", "method": {"name": "r²SCAN", "program": "The DFT code and BoltzTraP2 26.3.1", "known_error": "In our tests on 28 metals, its plasma frequencies missed the measured ones by 13% in the median and were mostly too high, most of all in the magnets Fe and FeSn, at 1.7 and 2.6 times the measured."}, "notes": ["BoltzTraP2 interpolated the bands from 469 irreducible k-points. The sums over the Fermi surface are at 300 K, without spin–orbit coupling. The plasma frequency is Drude's, unscreened. All electrons are taken to have one mean free path λ, which isn't calculated. Correlations that make electrons heavier are left out.", "These are the figures of the magnetic order that is given, and can change much with that order.", "The remaining notes are on the crystal's structure and ground state.", "r²SCAN puts the magnetic metals Cr, Fe and Co too low in energy beside many of their compounds, so one that has been made can seem unstable, most of all where that element is among its competing phases.", "r²SCAN can give a metal moments that are too large, or that the real one lacks, and can choose the wrong order."], "values": {"plasma_frequency_eV": 4.05, "rms_fermi_velocity_1e5_m_per_s": 3.72, "resistivity_times_mean_free_path_1e-16_ohm_m2": 12.4, "lowest_plasma_frequency_eV": 3.98, "highest_plasma_frequency_eV": 4.2, "resistivity_times_mean_free_path_along_best_axis_1e-16_ohm_m2": 10.7, "resistivity_times_mean_free_path_along_worst_axis_1e-16_ohm_m2": 13.4}, "structure": {"cell": {"a": 3.788, "c": 3.61}, "sites": [["V", "1a", 0, 0, 0], ["Co", "1c", 0.5, 0.5, 0], ["Ir", "2e", 0, 0.5, 0.5]], "relaxed_in": "r²SCAN", "starting_structure": "a calculated one from the Alexandria database"}, "ground_state": {"method": "r²SCAN", "program": "dft", "energy_above_hull_meV_per_atom": 44, "magnetic_order": "antiferromagnetic"}, "notes_on_the_results": {"notes": ["The plasma frequency is 3.98 eV in the ab plane and 4.20 along c, with a root mean square of 4.05. On their own k-mesh, these sums have 0.59 states per eV and atom at the Fermi level.", "The resistivity times λ is 13.4 × 10⁻¹⁶ Ω m² in the ab plane and 10.7 along c, with a harmonic mean of 12.4."]}, "run_times": {"this_property": ["r²SCAN single point with band energies, 5 runs (8 atoms, 882 k-points, spin-polarised): from 16 s (bands at 80 k-points) to 25 s (bands at 320 k-points) on 16 vCPUs (AMD EPYC), summing to 1.7 min.", "BoltzTraP2, band interpolation and Boltzmann transport, 3 runs (8 atoms): from 7 s (20 bands, 80 irreducible k-points) to 9 s (22 bands, 469 irreducible k-points) on 4 vCPUs, summing to 23 s.", "Together these used 28 vCPU-minutes."]}}